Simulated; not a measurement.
{"material": "amorphous Al₀.₇Ta₀.₃O₁.₅₄N₀.₁₇ on Si", "family": "amorphous insulators on silicon, germanium and other cubic channels", "design": {"channel": "Si", "host": "Al", "guest": "Ta", "share": 0.3, "nitrogen": 0.1}, "what": "one cell of amorphous Al₀.₇Ta₀.₃O₁.₅₄N₀.₁₇", "formula": "Al30Ta13N7O67", "method": "Quenched from the melt with the learned potential PET-MAD, which also gave the vibrations, and relaxed with its cell in r²SCAN (our DFT code). The gap with vibrations is from one snapshot, so its difference from the gap at rest is noisy. A gap is at Γ. It passes over one filled level for every 20 anions, and up to as many empty ones that are spread over fewer than ten atoms. The number of empty levels that are passed over is 2 in r²SCAN, 1 in HSE06, and in dielectric-dependent PBE0 1 at rest and 0 in the snapshot. So those four gaps may not all end on the same level. With no empty level passed over in each, and the same filled ones, the gaps would be 3.47, 4.55, 5.94 and 5.64 eV. Our DFT code is version 0.2.0, and VASP is version 6.6.1, in our patched build r10. PET-MAD gives forces in two ways, as the gradient of its energy and by a quicker direct prediction, which needn't agree with it. This cell was quenched with the gradient, and the glasses in the method's own check against measurements with the direct forces. The optical permittivity is from r²SCAN in VASP.", "check_against_measurements": {"summary": "This method failed its check, against internal photoemission from one group on 12 channels and photoemission from seven groups on silicon. Between channels, a change in the insulator's conduction edge over the channel's valence edge was 0.68 eV off (root mean square), where 0.5 was allowed and predicting no change gives 0.70. A change of insulator was 0.69 eV off for electrons, against 0.64, and 0.87 for holes, against 0.92. Without silica, both were about twice as far off as predicting no change. Against internal photoemission, the conduction edges of insulators other than silica lay 0.5 eV too low on silicon, on average, and 0.5 eV too high on germanium. Barriers for holes were 0.7 eV too high on average, and Al₂O₃'s and HfO₂'s on silicon 0.9 to 2.3 eV too high. Nine of the alloy channels weren't compared, SiGe among them. The channel's gap, which the barrier for electrons subtracts, is unchecked, as are the density, the permittivity and the bonds.", "properties": {}}, "caveats": ["By our own rule, a cell is partly crystallised if its cations' strongest Bragg peak is over half a perfect crystal's. Glassy ones have 0.15 to 0.4 of it, and some lie between.", "The hybrid's gaps of these glasses can miss those of real films by about 2 eV either way. Silica's is 9.9 eV against a measured 8.9 (Afanas'ev and Stesmans, 2000)."], "quench_ps": 13.8, "partly_crystallised": false, "density_g_cm3": 4.5, "optical_permittivity_zz": 3.118, "gap_ev": {"r2scan": 3.86, "hse06": 4.862, "dielectric_dependent_pbe0": 6.265, "dielectric_dependent_pbe0_with_vibrations": 5.642}, "cations": {"Al": {"anions_around": 4.3, "median_bond_angstrom": 1.789}, "Ta": {"anions_around": 5.385, "median_bond_angstrom": 1.992}}, "largest_force_left_ev_angstrom": 0.031, "structure_from_learned_potential": {"lattice_angstrom": [[11.695, 0.0, 0.0], [0.0, 11.695, 0.0], [0.0, 0.0, 11.695]], "sites_fractional": [["O", 0.8705, 0.0409, 0.7856], ["Al", 0.2501, 0.0612, 0.6129], ["O", 0.4614, 0.5139, 0.8826], ["O", 0.2103, 0.4795, 0.0841], ["Al", 0.5773, 0.7865, 0.8592], ["O", 0.288, 0.6917, 0.9569], ["Al", 0.4926, 0.3734, 0.1236], ["O", 0.8799, 0.772, 0.9807], ["O", 0.8512, 0.7798, 0.4357], ["Al", 0.6245, 0.7927, 0.4952], ["O", 0.333, 0.1567, 0.6841], ["O", 0.3832, 0.3097, 0.4823], ["N", 0.3148, 0.5235, 0.3157], ["O", 0.8068, 0.0176, 0.3216], ["O", 0.7109, 0.3654, 0.3523], ["O", 0.8878, 0.2319, 0.3201], ["O", 0.1317, 0.9102, 0.1213], ["O", 0.1244, 0.8807, 0.363], ["Al", 0.9364, 0.0919, 0.3442], ["Al", 0.5981, 0.0066, 0.8857], ["O", 0.2803, 0.0886, 0.9534], ["O", 0.5632, 0.2899, 0.5898], ["O", 0.3515, 0.4068, 0.699], ["O", 0.467, 0.024, 0.8306], ["O", 0.8118, 0.565, 0.394], ["Al", 0.2347, 0.497, 0.6778], ["Ta", 0.6245, 0.4938, 0.9084], ["O", 0.6339, 0.1705, 0.3742], ["Al", 0.2296, 0.3351, 0.0395], ["Al", 0.0848, 0.3341, 0.8294], ["O", 0.2926, 0.6421, 0.6977], ["Al", 0.3754, 0.1359, 0.8378], ["O", 0.0598, 0.6729, 0.873], ["Al", 0.3613, 0.3846, 0.8599], ["Ta", 0.5294, 0.8481, 0.1427], ["O", 0.0064, 0.2018, 0.82], ["O", 0.4855, 0.3125, 0.2622], ["Al", 0.8012, 0.9175, 0.7428], ["O", 0.0515, 0.9279, 0.8637], ["Ta", 0.0748, 0.7912, 0.228], ["O", 0.71, 0.6855, 0.5815], ["O", 0.9628, 0.3789, 0.4753], ["O", 0.2505, 0.5103, 0.8519], ["Ta", 0.7722, 0.6736, 0.0345], ["O", 0.6571, 0.442, 0.7688], ["Ta", 0.4745, 0.5864, 0.3018], ["O", 0.1415, 0.6666, 0.3253], ["Al", 0.8424, 0.1901, 0.8171], ["N", 0.6259, 0.6916, 0.3715], ["Al", 0.4211, 0.2837, 0.6506], ["Al", 0.6897, 0.3465, 0.6549], ["O", 0.686, 0.1211, 0.9129], ["O", 0.6658, 0.927, 0.4444], ["O", 0.7033, 0.1934, 0.1492], ["N", 0.9201, 0.7867, 0.2339], ["Al", 0.8231, 0.9314, 0.4548], ["Al", 0.3632, 0.6318, 0.8387], ["O", 0.4527, 0.7463, 0.787], ["O", 0.0285, 0.8026, 0.5767], ["O", 0.2135, 0.0731, 0.467], ["O", 0.5665, 0.9693, 0.2315], ["O", 0.7932, 0.5128, 0.9715], ["Al", 0.6724, 0.5682, 0.4794], ["Ta", 0.1062, 0.9247, 0.5153], ["O", 0.074, 0.454, 0.2696], ["N", 0.6419, 0.6612, 0.9281], ["O", 0.5226, 0.5164, 0.1689], ["Ta", 0.365, 0.7781, 0.6211], ["O", 0.3438, 0.7026, 0.4803], ["O", 0.9517, 0.5865, 0.599], ["Al", 0.2037, 0.1378, 0.3338], ["Al", 0.7005, 0.233, 0.0102], ["Al", 0.9834, 0.7991, 0.8714], ["N", 0.1917, 0.4962, 0.52], ["O", 0.4507, 0.7348, 0.2236], ["O", 0.0637, 0.1228, 0.2789], ["O", 0.9179, 0.3537, 0.1378], ["O", 0.5703, 0.8821, 0.9838], ["O", 0.45, 0.2666, 0.8183], ["Al", 0.0258, 0.0502, 0.7853], ["Ta", 0.5402, 0.3267, 0.4127], ["Al", 0.6532, 0.0285, 0.3369], ["Ta", 0.1609, 0.5974, 0.9673], ["O", 0.2223, 0.3032, 0.8889], ["O", 0.6083, 0.3621, 0.0161], ["O", 0.6841, 0.765, 0.1498], ["Ta", 0.8778, 0.7249, 0.5975], ["O", 0.5095, 0.8257, 0.5803], ["N", 0.2611, 0.9008, 0.6028], ["O", 0.2874, 0.0896, 0.2175], ["O", 0.8237, 0.2856, 0.9378], ["O", 0.0989, 0.4153, 0.7016], ["O", 0.1032, 0.0468, 0.6558], ["O", 0.0298, 0.4333, 0.9324], ["Al", 0.0409, 0.4627, 0.5664], ["Al", 0.177, 0.5492, 0.2188], ["Al", 0.237, 0.6142, 0.4285], ["Ta", 0.2594, 0.0047, 0.0883], ["O", 0.1912, 0.2862, 0.3476], ["O", 0.8099, 0.8988, 0.5997], ["O", 0.3798, 0.3431, 0.0309], ["O", 0.7864, 0.2492, 0.6973], ["N", 0.5377, 0.4912, 0.429], ["O", 0.1145, 0.6628, 0.1183], ["O", 0.38, 0.9058, 0.0927], ["Al", 0.2688, 0.3932, 0.4179], ["Al", 0.741, 0.2388, 0.2809], ["O", 0.8099, 0.5901, 0.1715], ["O", 0.9608, 0.008, 0.4684], ["Al", 0.8992, 0.4023, 0.9987], ["Ta", 0.0335, 0.3048, 0.2383], ["Al", 0.8282, 0.4181, 0.436], ["Ta", 0.7857, 0.6951, 0.2944], ["O", 0.8789, 0.7823, 0.7576], ["O", 0.1313, 0.2597, 0.1187], ["O", 0.7364, 0.4473, 0.5547], ["O", 0.6663, 0.8966, 0.7997]]}, "structure_after_r2scan": {"lattice_angstrom": [[11.563, -0.162, -0.055], [-0.162, 11.82, 0.09], [-0.055, 0.09, 11.698]], "sites_fractional": [["O", 0.8694, 0.0412, 0.7811], ["Al", 0.2505, 0.0631, 0.6117], ["O", 0.4633, 0.514, 0.881], ["O", 0.2107, 0.4805, 0.0864], ["Al", 0.5798, 0.7858, 0.8604], ["O", 0.2919, 0.6868, 0.9585], ["Al", 0.4944, 0.3719, 0.1246], ["O", 0.883, 0.7767, 0.9815], ["O", 0.8468, 0.7786, 0.436], ["Al", 0.6235, 0.7884, 0.4972], ["O", 0.335, 0.1575, 0.6848], ["O", 0.3806, 0.3121, 0.4839], ["N", 0.3143, 0.5246, 0.318], ["O", 0.8038, 0.0158, 0.3213], ["O", 0.7116, 0.3597, 0.3541], ["O", 0.8881, 0.2271, 0.3188], ["O", 0.1334, 0.9073, 0.1179], ["O", 0.1292, 0.8776, 0.3606], ["Al", 0.9363, 0.0892, 0.3415], ["Al", 0.6051, 0.0054, 0.8852], ["O", 0.2824, 0.0908, 0.9513], ["O", 0.562, 0.2908, 0.592], ["O", 0.3495, 0.4067, 0.6996], ["O", 0.473, 0.0294, 0.8329], ["O", 0.8077, 0.5652, 0.3937], ["Al", 0.2338, 0.4964, 0.6785], ["Ta", 0.6274, 0.4937, 0.9089], ["O", 0.6303, 0.1655, 0.3755], ["Al", 0.2278, 0.339, 0.0401], ["Al", 0.0814, 0.3352, 0.831], ["O", 0.2926, 0.641, 0.6968], ["Al", 0.3797, 0.1366, 0.8373], ["O", 0.0618, 0.6783, 0.8746], ["Al", 0.3609, 0.3845, 0.8606], ["Ta", 0.5291, 0.8469, 0.1403], ["O", 0.0044, 0.2018, 0.8224], ["O", 0.4832, 0.3103, 0.2632], ["Al", 0.8037, 0.9154, 0.7405], ["O", 0.0533, 0.9329, 0.8614], ["Ta", 0.0781, 0.7884, 0.2257], ["O", 0.7078, 0.6815, 0.5837], ["O", 0.9581, 0.3797, 0.4777], ["O", 0.2501, 0.5105, 0.8515], ["Ta", 0.7743, 0.6761, 0.0363], ["O", 0.66, 0.4437, 0.7701], ["Ta", 0.4766, 0.5836, 0.2971], ["O", 0.1418, 0.6643, 0.3229], ["Al", 0.8375, 0.1861, 0.8218], ["N", 0.6215, 0.6905, 0.3728], ["Al", 0.4194, 0.2869, 0.6523], ["Al", 0.6902, 0.3476, 0.659], ["O", 0.6963, 0.1206, 0.9143], ["O", 0.6635, 0.9233, 0.4464], ["O", 0.6989, 0.1948, 0.15], ["N", 0.9215, 0.7844, 0.2334], ["Al", 0.8227, 0.9283, 0.4535], ["Al", 0.3639, 0.6298, 0.8395], ["O", 0.4519, 0.7476, 0.7903], ["O", 0.0304, 0.8015, 0.5745], ["O", 0.2179, 0.0737, 0.4637], ["O", 0.567, 0.964, 0.2318], ["O", 0.7959, 0.5173, 0.9725], ["Al", 0.6709, 0.5678, 0.4805], ["Ta", 0.1101, 0.9236, 0.5107], ["O", 0.0731, 0.452, 0.2721], ["N", 0.6436, 0.6612, 0.9284], ["O", 0.5239, 0.5142, 0.1658], ["Ta", 0.363, 0.7802, 0.6237], ["O", 0.3356, 0.7113, 0.4825], ["O", 0.951, 0.5872, 0.5992], ["Al", 0.2056, 0.1398, 0.3302], ["Al", 0.7019, 0.2346, 0.0107], ["Al", 0.9869, 0.8025, 0.8722], ["N", 0.1908, 0.4953, 0.5203], ["O", 0.4489, 0.7289, 0.2159], ["O", 0.0638, 0.1224, 0.2756], ["O", 0.9152, 0.3575, 0.1382], ["O", 0.574, 0.8811, 0.9829], ["O", 0.4508, 0.2703, 0.8203], ["Al", 0.0258, 0.0546, 0.7821], ["Ta", 0.5392, 0.3242, 0.414], ["Al", 0.6495, 0.0253, 0.3399], ["Ta", 0.1595, 0.5951, 0.9663], ["O", 0.2194, 0.3065, 0.8909], ["O", 0.6095, 0.3613, 0.0166], ["O", 0.6851, 0.7646, 0.1503], ["Ta", 0.8787, 0.7239, 0.5991], ["O", 0.5116, 0.8222, 0.5846], ["N", 0.2625, 0.9049, 0.6047], ["O", 0.2886, 0.0915, 0.2148], ["O", 0.824, 0.2904, 0.9365], ["O", 0.0949, 0.4163, 0.7029], ["O", 0.103, 0.0485, 0.6526], ["O", 0.0311, 0.4367, 0.9318], ["Al", 0.0378, 0.464, 0.5676], ["Al", 0.175, 0.5498, 0.2181], ["Al", 0.2373, 0.6139, 0.428], ["Ta", 0.2606, 0.0068, 0.0864], ["O", 0.1916, 0.2862, 0.345], ["O", 0.8123, 0.8949, 0.5984], ["O", 0.3791, 0.3453, 0.0319], ["O", 0.7835, 0.2495, 0.702], ["N", 0.5401, 0.4869, 0.4234], ["O", 0.1118, 0.6595, 0.1164], ["O", 0.3817, 0.9103, 0.0929], ["Al", 0.2656, 0.3948, 0.4187], ["Al", 0.7389, 0.2357, 0.283], ["O", 0.8071, 0.591, 0.1736], ["O", 0.9642, 0.0036, 0.4634], ["Al", 0.8986, 0.4066, 0.9986], ["Ta", 0.0316, 0.3044, 0.2373], ["Al", 0.825, 0.4213, 0.4377], ["Ta", 0.7835, 0.6953, 0.2939], ["O", 0.8805, 0.7821, 0.7578], ["O", 0.1263, 0.2622, 0.1165], ["O", 0.7345, 0.4478, 0.5559], ["O", 0.6677, 0.8972, 0.7988]]}, "run_times": ["r²SCAN and HSE06 on the channel's crystal in our DFT code (8 atoms): 26 s on 16 vCPUs (Intel Xeon).", "melt and quench of the insulator on the channel with PET-MAD, 10 runs (231 atoms): 441 to 1,601 s each on 16 vCPUs (AMD EPYC, Intel Xeon).", "r²SCAN relaxation of the stack in our DFT code, 10 runs (231 atoms): 153 to 360 s each on 16 vCPUs (AMD EPYC, Intel Xeon).", "melt, quench and vibrations of the glass with PET-MAD, on its energy's gradient, 6 runs (117 atoms): 4,032 to 4,172 s each on 4 vCPUs (AMD EPYC).", "r²SCAN relaxation of the glass in our DFT code, 6 runs (117 atoms): 102 to 242 s each on 16 vCPUs (AMD EPYC, Intel Xeon).", "levels of the glass in our DFT code, once with HSE06 and twice with dielectric-dependent PBE0, 6 runs (117 atoms): 168 to 383 s each on 16 vCPUs (AMD EPYC, Intel Xeon)."]}